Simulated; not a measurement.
{"formula": "TaVCo2Ge2", "space_group": "Pm", "property": "relaxed structure and formation energy", "method": {"name": "r²SCAN", "program": "dft", "known_error": "On alloys and other crystals with few anions or none in our tests, it missed measured formation enthalpies by 0.05 eV per atom and volumes by 1.5% on average. Its competing phases and elements may have used any of our builds. Put on one zero, their energies agreed within 0.13 meV per atom in nine of ten, but about one magnetic run in fifty ended in another state."}, "notes": ["A learned potential took the relaxation's first steps, and DFT finished it. No distortion of lower symmetry was looked for, except any that an order of spins or orbitals brings, so the crystal may be unstable against one.", "The values with spin–orbit coupling rest on a further run, with no atom moved. All the others leave it out.", "The hull is built from a list of measured and predicted phases of these elements, in the same method. Most of those were relaxed by a learned potential and then loosely by DFT, which in a few left the potential's cell as it was.", "In our tests the cohesive energies of 22 transition metals missed by 0.4 eV per atom on average, and a compound carries its elements' errors in proportion.", "A label such as Ta1 counts that element's sites, in the structure's order.", "Our list of phases has no other structure of this formula, so none was compared.", "r²SCAN puts the magnetic metals Cr, Fe and Co too low in energy beside many of their compounds, so one that has been made can seem unstable, most of all where that element is among its competing phases. In our tests, the formation energies of CoSb, Co₂P, Zr₂Co, HfCo₂, FeGe, FeSi and Cr₃Si lay about 0.1 to 0.2 eV per atom above measured ones, but those of Pt's alloys with Cr or Fe (CrPt₃, FePt, FePt₃ and Fe₃Pt) lay about as far below.", "In an intermetallic compound, boride, carbide or silicide of a transition metal, the gap in r²SCAN can be too wide as well as too narrow."], "structure": {"cell": {"a": 7.879, "b": 3.943, "c": 11.818, "beta": 109.47}, "sites": [["Ta", "1a", 0, 0, 0], ["Ta", "1a", 0.25, 0, 0.4966], ["Ta", "1a", 0.5024, 0, 0.0004], ["Ta", "1b", 0.1234, 0.5, 0.7463], ["V", "1a", 0.7497, 0, 0.4985], ["V", "1b", 0.3766, 0.5, 0.2505], ["V", "1b", 0.6266, 0.5, 0.7484], ["V", "1b", 0.876, 0.5, 0.2501], ["Co", "1a", 0.0541, 0, 0.6186], ["Co", "1a", 0.3166, 0, 0.1291], ["Co", "1a", 0.5678, 0, 0.6241], ["Co", "1a", 0.8154, 0, 0.1305], ["Co", "1b", 0.1867, 0.5, 0.3686], ["Co", "1b", 0.4425, 0.5, 0.871], ["Co", "1b", 0.6867, 0.5, 0.3743], ["Co", "1b", 0.9311, 0.5, 0.8718], ["Ge", "1a", 0.1259, 0, 0.2487], ["Ge", "1a", 0.3794, 0, 0.7466], ["Ge", "1a", 0.6275, 0, 0.2538], ["Ge", "1a", 0.8703, 0, 0.7466], ["Ge", "1b", 0.252, 0.5, 0.0014], ["Ge", "1b", 0.5051, 0.5, 0.4989], ["Ge", "1b", 0.7518, 0.5, 0.002], ["Ge", "1b", 0.9935, 0.5, 0.4936]], "relaxed_in": "r²SCAN", "before_relaxation": {"source": "a calculated one from the Open Quantum Materials Database", "space_group": "Pm", "cell": {"a": 7.937, "b": 3.97, "c": 11.901, "beta": 109.47}, "sites": [["Ta", "1a", 0, 0, 0], ["Ta", "1a", 0.2501, 0, 0.4971], ["Ta", "1a", 0.5021, 0, 0.0005], ["Ta", "1b", 0.1237, 0.5, 0.747], ["V", "1a", 0.7496, 0, 0.4983], ["V", "1b", 0.3766, 0.5, 0.2506], ["V", "1b", 0.6261, 0.5, 0.7481], ["V", "1b", 0.8757, 0.5, 0.25], ["Co", "1a", 0.0546, 0, 0.6192], ["Co", "1a", 0.3165, 0, 0.1294], ["Co", "1a", 0.5675, 0, 0.624], ["Co", "1a", 0.8152, 0, 0.1303], ["Co", "1b", 0.1865, 0.5, 0.369], ["Co", "1b", 0.4422, 0.5, 0.8713], ["Co", "1b", 0.6866, 0.5, 0.3739], ["Co", "1b", 0.9311, 0.5, 0.8718], ["Ge", "1a", 0.1256, 0, 0.249], ["Ge", "1a", 0.3797, 0, 0.747], ["Ge", "1a", 0.6276, 0, 0.2538], ["Ge", "1a", 0.8697, 0, 0.7465], ["Ge", "1b", 0.252, 0.5, 0.0018], ["Ge", "1b", 0.5055, 0.5, 0.4988], ["Ge", "1b", 0.7515, 0.5, 0.0016], ["Ge", "1b", 0.9931, 0.5, 0.4939]]}}, "values": {"formation_energy_eV_per_atom": -0.412, "energy_above_hull_meV_per_atom": 13, "cohesive_energy_eV_per_atom": 5.38, "band_gap_eV": 1.0, "gap_is_direct": false, "least_direct_gap_eV": 1.13, "density_g_per_cm3": 9.5, "volume_Å3_per_atom": 14.42, "magnetic_order": "none", "formation_energy_with_spin_orbit_eV_per_atom": -0.411, "band_gap_with_spin_orbit_eV": 1.0, "least_direct_gap_with_spin_orbit_eV": 1.11, "dimensions_of_bonding": 3, "is_polar": true, "nearest_neighbours_Å": {"Co–Ge": 2.34, "V–Co": 2.34, "Ta–Co": 2.43}, "neighbours": {"Ta1, Ta2, Ta3 and Ta4": "4 Co at 2.43 to 2.46 Å and 6 Ge at 2.76 to 2.84 Å", "V1, V2, V3 and V4": "4 Co at 2.34 to 2.42 Å and 6 Ge at 2.71 to 2.83 Å", "Co1, Co6 and Co8": "1 V at 2.34 to 2.37 Å, 4 Ge at 2.41 to 2.50 Å and 3 Ta at 2.43 to 2.45 Å", "Co2, Co4 and Co5": "4 Ge at 2.38 to 2.47 Å, 2 V at 2.36 to 2.39 Å and 2 Ta at 2.43 to 2.45 Å", "Co3": "4 Ge (1 at 2.34, 1 at 2.39 and 2 at 2.41 Å), 3 V (1 at 2.38 and 2 at 2.41 Å) and 1 Ta at 2.46 Å", "Co7": "4 Ge (1 at 2.36, 1 at 2.37 and 2 at 2.38 Å) and 4 V (1 at 2.39, 2 at 2.41 and 1 at 2.42 Å)", "Ge1": "4 Co at 2.38 Å, 2 Ta at 2.76 and 2.77 Å and 4 V at 2.79 Å", "Ge2 and Ge7": "4 Co at 2.39 to 2.50 Å, 2 V at 2.76 to 2.83 Å and 4 Ta at 2.78 to 2.83 Å", "Ge3": "4 Co (2 at 2.38 and 2 at 2.40 Å), 5 V (1 at 2.73, 2 at 2.78 and 2 at 2.79 Å) and 1 Ta at 2.82 Å", "Ge4 and Ge8": "4 Co at 2.34 to 2.45 Å, 3 V at 2.71 to 2.77 Å and 3 Ta at 2.80 to 2.82 Å", "Ge5": "4 Co (2 at 2.43 and 2 at 2.48 Å), 1 V at 2.78 Å and 5 Ta (4 at 2.79 and 1 at 2.84 Å)", "Ge6": "4 Co (1 at 2.37, 2 at 2.41 and 1 at 2.47 Å), 4 V (2 at 2.76, 1 at 2.77 and 1 at 2.78 Å) and 2 Ta at 2.81 Å"}, "shortest_distances_of_other_pairs_Å": {"Ge–Ge": 3.85, "Co–Co": 3.85, "Ta–V": 3.91, "V–V": 3.92, "Ta–Ta": 3.92}, "lowest_mixture_of_other_formulas": [{"formula": "TaCoGe", "space_group": "F-43m", "share_of_atoms": 0.5, "formation_energy_eV_per_atom": -0.474, "structure_is_from": "Alexandria"}, {"formula": "VCoGe", "space_group": "F-43m", "share_of_atoms": 0.5, "formation_energy_eV_per_atom": -0.375, "structure_is_from": "Alexandria"}], "energy_above_that_mixture_meV_per_atom": 13}, "notes_on_the_results": {"notes": ["The formation energy is relative to bcc Ta, bcc V, ferromagnetic fcc Co (lower in r²SCAN than its usual form) and diamond Ge.", "No moments survive from a start with parallel spins.", "The band gap is indirect, from the zone-boundary point k = (0, 0.5, 0) to the zone-boundary point k = (0, 0.5, 0.5). At their nearest, the two edges' k-points lie 0.28 Å⁻¹ apart. The least direct gap lies at the zone-boundary point k = (0, 0.5, 0.5). Here k is in the reciprocal axes of the conventional cell."]}, "run_times": {"relaxation_and_ground_state": ["The learned potential PET-OMat, first guess at the structure, which DFT may not use (24 atoms): 6 s on 4 vCPUs (Intel Xeon).", "r²SCAN single point, 2 runs (24 atoms): 44 s (18 k-points) and 2.5 min (24 k-points, spin-polarised) on 4 vCPUs (Intel Xeon).", "r²SCAN single point (24 atoms, 120 k-points): 41 s on 16 vCPUs (Intel Xeon).", "r²SCAN relaxation (24 atoms, 24 k-points, 5 steps): 22 s on 16 vCPUs (Intel Xeon).", "r²SCAN single point with band energies (24 atoms, 24 k-points, bands at 52 k-points): 28 s on 16 vCPUs (Intel Xeon).", "r²SCAN single point with band energies (24 atoms, 24 k-points, bands at 18 k-points): 47 s on 4 vCPUs (Intel Xeon).", "r²SCAN+SOC single point with band energies (24 atoms, 18 k-points, bands at 12 k-points): 78 s on 16 vCPUs (Intel Xeon).", "Together these used 62 vCPU-minutes."]}}